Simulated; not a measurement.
{"formula": "MnRh6Sn", "space_group": "P4/mmm", "property": "magnetic ground state among collinear orders", "method": {"name": "r²SCAN", "program": "our DFT code", "known_error": "On metals of V to Ni other than oxides and halides in our tests, it told rightly whether a magnet has a net moment or is an antiferromagnet in 82 of 96, made strong magnets' net moments 14% too large on average, and gave moments to 13 of 22 that have no magnetic order. Its competing phases and elements may have used any of our builds. Put on one zero, their energies agreed within 0.13 meV per atom in nine of ten, but about one magnetic run in fifty ended in another state."}, "notes": ["The moments are spins alone, and a site's is that within a sphere whose radius is about 0.4 of its atom's shortest bond.", "The values with spin–orbit coupling rest on a further run, with no atom moved and the spins started along c. All the others leave it out.", "Plain r²SCAN's moments in the antiferromagnetic metals that we tested were about right where the measured ones are large, but 1 to 2 μB too high where those are about 2 μB or less. Plain r²SCAN also gives moments, small or large, to many metals that have no magnetic order."], "caution": "Some of these results are doubtful; see the notes after them.", "structure": {"cell": {"a": 3.872, "c": 7.674}, "sites": [["Mn", "1a", 0, 0, 0], ["Rh", "1c", 0.5, 0.5, 0], ["Rh", "1d", 0.5, 0.5, 0.5], ["Rh", "4i", 0, 0.5, 0.2394], ["Sn", "1b", 0, 0, 0.5]], "relaxed_in": "r²SCAN", "starting_structure": "a calculated one from the Alexandria database"}, "values": {"magnetic_order": "antiferromagnetic", "kind_of_order_is_decided_in_this_method": true, "net_moment_μB_per_formula_unit": 0.0, "site_moments_μB": {"Mn": [3.63, -3.63]}, "with_spin_orbit": {"sizes_of_spin_moments_μB": {"Mn": 3.63}}, "without_it_on_the_same_k_points": {"sizes_of_spin_moments_μB": {"Mn": 3.63}}, "list_of_orders": [{"order": "the ground state's order (spins opposed in half of the Mn–Mn pairs at 3.87 Å and all at 7.70 Å)", "energy_meV_per_magnetic_atom": -39}, {"order": "spins opposed in half of the Mn–Mn pairs at 3.87 Å and none at 7.70 Å", "energy_meV_per_magnetic_atom": -30}, {"order": "parallel spins", "energy_meV_per_magnetic_atom": 0}, {"order": "spins opposed in none of the Mn–Mn pairs at 3.87 Å and all at 7.70 Å", "energy_meV_per_magnetic_atom": 11.7}, {"order": "spins opposed in all of the Mn–Mn pairs at 3.87 Å and none at 7.70 Å", "energy_meV_per_magnetic_atom": 49}]}, "ground_state": {"method": "r²SCAN", "program": "our DFT code", "energy_above_hull_meV_per_atom": 65}, "repeats": [{"of": "relaxation and ground state", "report": ["It gave no result. It was stopped before it finished."], "run_times": {"this_calculation": ["VASP, r²SCAN single point, 8 runs (spin-polarised, light settings): from 3.4 min (8 atoms, 75 k-points) to 76 min (8 atoms, 256 k-points) on 4 vCPUs (AMD EPYC), summing to 5.4 h.", "VASP, r²SCAN single point, 6 runs (spin-polarised): from 16 min (16 atoms, 128 k-points, light settings) to 83 min (32 atoms, 50 k-points, light settings) on 16 vCPUs (AMD EPYC), summing to 5.2 h.", "VASP, r²SCAN single point (32 atoms, 128 k-points, spin-polarised): 2.7 h on 32 vCPUs (AMD EPYC).", "The learned potential PET-OMat, finite-difference Hessian to precondition DFT's relaxation, 6 runs: from 9 s to 17 s (both of those: 16 atoms) on 4 vCPUs, summing to 72 s.", "VASP, r²SCAN relaxation, 4 runs (spin-polarised): from 34 min to 2.1 h (both of those: 16 atoms, 80 k-points, 3 steps) on 16 vCPUs (AMD EPYC), summing to 4.1 h.", "VASP, r²SCAN relaxation, 3 runs (spin-polarised): from 33 min (16 atoms, 256 k-points, 2 steps) to 5.3 h (32 atoms, 40 k-points, 3 steps) on 32 vCPUs, summing to 6.8 h.", "VASP, r²SCAN relaxation, unfinished (32 atoms, 40 k-points, spin-polarised): 10 h on 32 vCPUs (AMD EPYC).", "VASP, r²SCAN single point, unfinished, 2 runs (32 atoms, 96 k-points, spin-polarised): 6.0 h each on 16 vCPUs.", "Together these used 984 vCPU-hours."]}}], "notes_on_the_results": {"notes": ["By their coarse meshes of k-points, the list's energies can be several meV off.", "Spins are opposed in half of the Mn–Mn pairs at 3.87 Å and in all at 5.48 Å. The spins form alternating (101) layers, 3.5 Å apart.", "This is the lowest state found from six collinear starts. The list's distances and energies, per Mn, are from rougher runs with fewer k-points, on the structure relaxed from parallel spins. With the two compared states relaxed and with the full k-points, this state lies 35 meV per Mn below parallel spins. The list leaves out further states, from +56 up."]}}